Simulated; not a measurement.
{"material": "amorphous C₅₃Si₂₅H₁₆N₆ at 2.309 g/cm³", "family": "covalent amorphous films", "design": {"base": "C", "second": "Si", "second_percent": 25, "third": "H", "third_percent": 16, "fourth": "N", "fourth_percent": 6, "packing": 86}, "nominal_atomic_percent": {"C": 53.0, "H": 16.0, "N": 6.0, "Si": 25.0}, "method": "One cell of this glass, which learned potentials quenched from the melt and DFT then relaxed. One cell's values scatter about the glass's. Springs hindered gas molecules from forming while it was hot, and where there is Si they also hinder any O from bonding to C or H. The density is an input. So fast a quench leaves far more dangling bonds than a real film has, and the composition may really crystallise or unmix. VASP then calculated the cells in r²SCAN+rVV10 at one k-point, without spin. A cell counts as relaxed if no force is over 0.15 eV/Å. A learned potential proposes how the ions follow a strain or a field, and directions in which it slides are pinned. That can leave one cell's modulus a fifth too high. The moduli are Voigt's averages, an upper bound. Neighbours are counted within 0.4 Å of the sum of their covalent radii but not across four-membered rings, and their means are over the atoms other than hydrogen. The mean bond length averages each kind of bond's median, and leaves out bonds to hydrogen. The formation energy is from the elements' crystals and molecules, whose runs had their own cutoff and k-meshes, with no correction. The electrons' responses are plain r²SCAN's. The spectrum is of independent electrons on a finer mesh, with the empty bands raised by HSE06's shift. The index is at 633 nm, from ε∞ in a finite field, with that spectrum's dispersion. A defect's absorption can pull a cell's index below √ε∞.", "check_against_measurements": {"summary": "Against measurements on deposited films, at their measured densities, this method's mean error, and its root-mean-square error in a change, were: Young's modulus 15% high and 31% (9 cases, and 4 with no value); index 31% high and 76% (10 cases, and 7 with no value); dielectric constant κ 4% low and 23% (13 cases, and 1 with no value). Over amorphous materials of all sorts, they were 1% high and 2% for 50 bond lengths, and 1% high and 13% for 53 coordination numbers. The index did no better than predicting no change. No formation energy or thermal conductivity was compared.", "properties": {"Young's modulus": {"bar": "missed, with an error in a change of 31%, against a bar of 22% and 143% for predicting no change", "least_change_taken_as_resolved": "37%"}, "dielectric constant κ": {"bar": "missed, with an error in a change of 23%, against a bar of 15% and 40% for predicting no change", "least_change_taken_as_resolved": "27%"}, "mean bond length": {"bar": "missed, with an error in a change of 2.7% among films, against a bar of 2% and 22% for predicting no change", "least_change_taken_as_resolved": "4%"}, "mean coordination number": {"bar": "missed, with an error in a change of 13% (15% among films), against a bar of 10% and 69% for predicting no change", "least_change_taken_as_resolved": "17%"}}, "failed": {"refractive index": "an error in a change of 76%, against a bar of 3.5% and 18% for predicting no change"}}, "atoms_in_the_cell": {"C": 59, "H": 17, "N": 7, "Si": 28}, "density_g_per_cm3": 2.309, "youngs_modulus_gpa": 180.818, "mean_coordination": 3.457, "mean_bond_length_angstrom": 1.746, "formation_energy_ev_per_atom": 0.204, "pressure_gpa": -1.228, "bulk_modulus_gpa": 108.988, "shear_modulus_gpa": 73.894, "hse06_gap_between_levels_at_gamma_ev": 0.458, "failures": ["It gave no response to a field. Its gap in r²SCAN is under 0.25 eV, which is too narrow for a finite field."], "structure_from_the_learned_potential": {"cubic_cell_side_angstrom": 10.501, "positions_angstrom": {"C": [[3.127, 0.012, 2.112], [0.272, 7.302, 5.373], [1.295, 7.404, 6.313], [6.026, 1.476, 8.014], [8.973, 0.493, 8.097], [4.984, 5.03, 2.525], [2.692, 0.53, 0.732], [1.574, 6.419, 10.193], [7.572, 1.399, 0.038], [3.559, 8.239, 8.665], [1.98, 10.176, 3.006], [9.158, 6.617, 1.935], [2.235, 1.437, 6.379], [7.777, 0.274, 1.101], [9.647, 5.595, 9.626], [6.84, 9.201, 8.854], [3.252, 3.59, 6.148], [0.285, 8.46, 4.572], [4.438, 8.689, 7.937], [6.683, 6.861, 10.113], [6.246, 2.911, 8.126], [1.881, 6.294, 7.091], [10.283, 1.821, 1.199], [1.975, 10.392, 4.431], [3.757, 1.757, 4.477], [1.832, 8.717, 6.232], [3.406, 3.258, 4.663], [5.591, 0.621, 6.818], [0.924, 9.416, 2.504], [1.457, 5.345, 3.044], [9.93, 1.131, 8.816], [9.314, 10.414, 6.761], [2.65, 0.961, 5.103], [6.819, 8.365, 9.943], [7.467, 3.499, 5.491], [5.015, 2.229, 1.393], [9.853, 8.025, 2.012], [6.424, 5.271, 2.086], [2.757, 2.763, 8.512], [1.69, 2.171, 9.195], [7.166, 4.527, 1.19], [2.853, 2.608, 7.026], [1.291, 9.359, 5.138], [10.492, 8.659, 3.25], [0.35, 6.028, 9.925], [1.018, 1.116, 7.01], [0.667, 8.596, 1.27], [0.759, 1.417, 8.353], [2.326, 6.352, 2.801], [8.265, 0.859, 2.4], [6.051, 0.268, 3.709], [4.689, 5.874, 5.213], [10.297, 0.886, 6.175], [7.5, 0.722, 3.52], [5.876, 3.655, 9.318], [4.095, 5.506, 8.477], [9.601, 1.534, 2.376], [6.348, 3.013, 4.681], [6.966, 5.823, 7.313]], "H": [[10.233, 6.412, 5.143], [1.165, 5.467, 7.201], [9.431, 5.044, 6.028], [7.987, 1.07, 4.429], [0.48, 9.051, 0.295], [7.877, 6.36, 7.612], [6.719, 2.847, 3.655], [5.24, 1.258, 8.81], [10.401, 4.26, 1.218], [2.648, 9.109, 6.796], [4.497, 0.536, 6.961], [9.796, 9.441, 6.888], [6.026, 6.736, 0.483], [8.645, 10.205, 0.712], [9.091, 8.738, 1.712], [2.269, 10.259, 0.081], [8.456, 10.288, 6.104]], "N": [[9.475, 4.106, 3.583], [6.261, 8.362, 5.629], [4.445, 8.187, 3.364], [7.615, 6.192, 4.503], [6.992, 8.323, 2.675], [2.404, 3.166, 1.811], [9.997, 1.646, 5.217]], "Si": [[2.121, 7.419, 1.228], [7.52, 6.689, 2.853], [10.21, 5.125, 2.391], [7.454, 3.926, 7.202], [5.922, 5.64, 8.839], [8.267, 5.895, 0.352], [2.68, 6.66, 8.731], [4.96, 4.253, 4.294], [7.329, 0.504, 8.93], [5.942, 8.907, 3.961], [4.401, 0.962, 0.083], [6.507, 2.893, 0.472], [4.515, 1.116, 2.812], [6.539, 9.239, 1.168], [1.588, 2.047, 0.701], [1.905, 3.544, 3.463], [3.964, 3.918, 9.426], [5.955, 9.247, 7.122], [3.962, 3.783, 1.319], [8.557, 4.738, 4.869], [6.382, 6.578, 5.698], [9.268, 2.095, 10.211], [4.06, 6.511, 3.511], [5.511, 1.39, 5.135], [10.289, 2.536, 3.826], [4.063, 8.852, 1.765], [9.3, 3.976, 8.776], [3.544, 5.37, 6.637]]}}, "structure_relaxed_by_dft": {"cubic_cell_side_angstrom": 10.501, "positions_angstrom": {"C": [[3.123, 10.486, 2.075], [0.124, 7.357, 5.518], [1.283, 7.306, 6.262], [6.038, 1.528, 7.998], [8.989, 0.49, 8.098], [4.977, 5.02, 2.515], [2.65, 0.54, 0.719], [1.594, 6.45, 10.186], [7.578, 1.415, 0.041], [3.533, 8.273, 8.604], [2.0, 10.145, 2.995], [9.144, 6.629, 1.957], [2.272, 1.406, 6.4], [7.747, 0.289, 1.104], [9.654, 5.616, 9.637], [6.836, 9.231, 8.858], [3.303, 3.55, 6.169], [0.215, 8.512, 4.657], [4.44, 8.768, 7.944], [6.688, 6.894, 10.11], [6.278, 2.957, 8.113], [1.868, 6.221, 7.065], [10.283, 1.817, 1.218], [2.02, 10.37, 4.425], [3.748, 1.757, 4.45], [2.012, 8.529, 6.026], [3.392, 3.251, 4.672], [5.659, 0.646, 6.789], [0.922, 9.411, 2.542], [1.423, 5.346, 3.07], [9.935, 1.156, 8.81], [9.355, 10.376, 6.774], [2.672, 0.928, 5.08], [6.804, 8.395, 9.951], [7.414, 3.551, 5.485], [4.99, 2.208, 1.329], [9.83, 8.033, 2.073], [6.424, 5.265, 2.068], [2.822, 2.732, 8.546], [1.697, 2.205, 9.206], [7.171, 4.53, 1.164], [2.929, 2.549, 7.053], [1.346, 9.308, 5.134], [10.462, 8.673, 3.326], [0.357, 6.049, 9.928], [1.036, 1.145, 6.993], [0.631, 8.589, 1.323], [0.76, 1.488, 8.348], [2.312, 6.341, 2.831], [8.248, 0.849, 2.404], [6.029, 0.265, 3.688], [4.689, 5.857, 5.218], [10.3, 0.871, 6.175], [7.487, 0.703, 3.525], [5.886, 3.687, 9.29], [4.099, 5.539, 8.481], [9.599, 1.51, 2.392], [6.342, 3.016, 4.647], [7.0, 5.846, 7.318]], "H": [[9.845, 6.628, 5.494], [1.163, 5.387, 7.218], [9.409, 5.026, 6.031], [7.975, 1.03, 4.444], [0.456, 9.056, 0.344], [7.877, 6.434, 7.635], [6.724, 2.855, 3.619], [5.25, 1.291, 8.767], [10.301, 4.255, 1.196], [2.997, 8.748, 6.381], [4.561, 0.541, 6.928], [9.847, 9.408, 6.942], [6.048, 6.756, 0.494], [8.595, 10.183, 0.718], [9.068, 8.763, 1.797], [2.194, 10.279, 0.069], [8.504, 10.209, 6.107]], "N": [[9.466, 4.088, 3.596], [6.236, 8.361, 5.62], [4.427, 8.183, 3.348], [7.598, 6.204, 4.494], [6.978, 8.326, 2.669], [2.395, 3.202, 1.821], [9.921, 1.67, 5.256]], "Si": [[2.091, 7.385, 1.257], [7.504, 6.692, 2.845], [10.187, 5.112, 2.389], [7.507, 3.963, 7.195], [5.932, 5.668, 8.841], [8.268, 5.941, 0.347], [2.66, 6.695, 8.711], [4.944, 4.245, 4.279], [7.343, 0.531, 8.933], [5.918, 8.914, 3.95], [4.339, 0.925, 10.494], [6.501, 2.891, 0.454], [4.503, 1.113, 2.774], [6.517, 9.239, 1.165], [1.575, 2.065, 0.733], [1.896, 3.552, 3.481], [3.968, 3.94, 9.423], [5.982, 9.267, 7.114], [3.964, 3.783, 1.325], [8.542, 4.758, 4.848], [6.373, 6.576, 5.7], [9.281, 2.108, 10.222], [4.048, 6.501, 3.519], [5.508, 1.397, 5.109], [10.286, 2.518, 3.838], [4.053, 8.824, 1.726], [9.512, 3.945, 8.736], [3.554, 5.339, 6.653]]}}, "run_times": ["melt and quenches on learned NEPs in LAMMPS, and an anneal on PET-MAD-S 1.6, 6 runs (109 to 117 atoms): 5,105 to 5,823 s each on 4 vCPUs (AMD EPYC).", "r²SCAN+rVV10 relaxation in VASP, 6 runs (109 to 117 atoms): 266 to 662 s each on 16 vCPUs (AMD EPYC, Intel Xeon).", "r²SCAN response to a field in VASP, with no result, 2 runs: 74 to 75 s each on 16 vCPUs (AMD EPYC).", "r²SCAN+rVV10 elastic constants in VASP, 6 runs (109 to 117 atoms): 655 to 1,419 s each on 16 vCPUs (AMD EPYC).", "HSE06 levels in VASP, 4 runs (111 to 117 atoms): 63 to 109 s each on 16 vCPUs (AMD EPYC, Intel Xeon).", "r²SCAN optical spectrum in VASP, 4 runs (111 to 117 atoms): 293 to 510 s each on 16 vCPUs (AMD EPYC, Intel Xeon).", "r²SCAN response to a field in VASP, 2 runs (111 to 116 atoms): 1,230 to 2,796 s each on 16 vCPUs (AMD EPYC, Intel Xeon).", "r²SCAN+rVV10 force constants in VASP, 2 runs (111 to 116 atoms): 684 to 894 s each on 16 vCPUs (AMD EPYC)."]}